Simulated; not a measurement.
{"formula": "RbK2ScV2O8", "space_group": "P-3m1", "property": "Bader charges", "method": {"name": "r²SCAN, with Bader's analysis of the density", "program": "our DFT code", "known_error": "In our tests on over 100 crystals, our DFT code's and VASP's mean charges of an element differed by 0.01 e in the median, and by about 0.3 e at most, in perchlorates, where our DFT code's match a calculation with all the electrons."}, "notes": ["Sites are numbered by element in the order of the structure's list, and are given only where an element's atoms differ by 0.05 e or more.", "A Bader charge is not an oxidation state: in a salt it's usually smaller, and in an alloy it also counts how the atoms share the space.", "Our own script averages the atoms' charges, and gives any maximum of the density on a bond between two like atoms of a non-metal or metalloid to those atoms.", "The remaining notes are on the crystal's structure and ground state.", "In a chromate or an alkali metal's vanadate, the gap in r²SCAN can be too wide, as four were by 15 to 23% in our tests."], "structure": {"cell": {"a": 5.773, "c": 7.53}, "sites": [["Rb", "1a", 0, 0, 0], ["K", "2d", "1/3", "2/3", 0.3104], ["Sc", "1b", 0, 0, 0.5], ["V", "2d", "1/3", "2/3", 0.7441], ["O", "2d", "1/3", "2/3", 0.963], ["O", "6i", 0.1708, 0.8292, 0.6639]], "relaxed_in": "r²SCAN", "starting_structure": "a calculated one from the Materials Project"}, "values": {"mean_charges_e": {"Rb": 0.89, "K": 0.85, "Sc": 2.16, "V": 2.23, "O": -1.15}, "charges_of_unlike_sites_e": {"O1": -1.02, "O2": -1.2}, "mean_basin_volumes_Å3": {"Rb": 25.6, "K": 18.1, "Sc": 8.4, "V": 7.5, "O": 16.5}}, "ground_state": {"method": "r²SCAN", "program": "our DFT code", "energy_above_hull_meV_per_atom": 0, "magnetic_order": "none"}, "run_times": {"this_property": ["Our DFT code, r²SCAN single point with Bader charges (14 atoms, 240 k-points): 33 s on 4 vCPUs (Intel Xeon)."]}}